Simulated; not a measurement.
{"formula": "C17H38N4O3", "space_group": "P1", "property": "relaxed structure and formation energy", "method": {"name": "r²SCAN+rVV10", "program": "dft", "known_error": "On molecular and organic crystals with hydrogen in our tests, none with a Hubbard U, it put 14 formation energies 0.1 eV per atom below their measured enthalpies, and made volumes 5% too small, on average. Its competing phases and elements may have used any of our builds. Put on one zero, their energies agreed within 0.13 meV per atom in nine of ten, but about one magnetic run in fifty ended in another state."}, "notes": ["The hull is built from a list of measured and predicted phases of these elements, in the same method. Most of those were relaxed by a learned potential and then loosely by DFT, which in a few left the potential's cell as it was.", "The formation energy leaves out zero-point energy, which matters with so much hydrogen, and in our tests those of compounds rich in N–H bonds lay 0.06 to 0.19 eV per atom below their measured enthalpies.", "The cohesive energy is relative to free atoms, and not to free molecules.", "An organic compound can lie far above the hull and still keep, since its bonds change only over high barriers.", "The groups are judged by their atoms' distances, and leave out bonds to metals.", "A label such as C1 counts that element's sites, in the structure's order.", "The formation energy is relative to graphite, H₂ molecules, O₂ molecules and N₂ molecules.", "Our list of phases has no other structure of this formula, so none was compared.", "In a crystal of molecules, the gap in r²SCAN+rVV10 was typically 35 to 45% narrower than by G₀W₀ in our tests."], "caution": "Some of these results are doubtful; see the notes after them.", "structure": {"cell": {"a": 7.626, "b": 9.078, "c": 9.033, "alpha": 117.91, "beta": 106.77, "gamma": 102.17}, "sites": [["C", "1a", 0, 0, 0], ["C", "1a", 0.0727, 0.7189, 0.1942], ["C", "1a", 0.1115, 0.8435, 0.3964], ["C", "1a", 0.1206, 0.9393, 0.1083], ["C", "1a", 0.3146, 0.731, 0.761], ["C", "1a", 0.4762, 0.5224, 0.3589], ["C", "1a", 0.5665, 0.3319, 0.7459], ["C", "1a", 0.5861, 0.6604, 0.3316], ["C", "1a", 0.5298, 0.8145, 0.9056], ["C", "1a", 0.6652, 0.1828, 0.4902], ["C", "1a", 0.7391, 0.3393, 0.6931], ["C", "1a", 0.659, -0.0116, 0.9359], ["C", "1a", 0.8099, 0.7019, 0.4034], ["C", "1a", 0.8481, 0.2929, 0.3559], ["C", "1a", 0.9701, 0.0319, 0.5715], ["C", "1a", 0.9988, 0.183, 0.5379], ["C", "1a", 0.9525, 0.2484, 0.2299], ["H", "1a", 0.0759, 0.3164, 0.6738], ["H", "1a", 0.1063, 0.0751, 0.6943], ["H", "1a", 0.0988, 0.1761, 0.4718], ["H", "1a", 0.1831, 0.7979, 0.4817], ["H", "1a", 0.1093, 0.2819, 0.3116], ["H", "1a", 0.1008, 0.1084, 0.0021], ["H", "1a", 0.2115, 0.712, 0.1863], ["H", "1a", 0.2181, 0.9804, 0.4557], ["H", "1a", 0.205, 1.0534, 0.2574], ["H", "1a", 0.2312, 0.9039, 0.061], ["H", "1a", 0.2212, 0.6254, 0.7652], ["H", "1a", 0.3222, 0.5102, 0.3238], ["H", "1a", 0.2524, 0.8339, 0.7869], ["H", "1a", 0.3046, 0.6693, 0.6204], ["H", "1a", 0.4482, 0.3442, 0.6551], ["H", "1a", 0.4696, 0.3884, 0.2628], ["H", "1a", 0.5025, 0.2038, 0.7322], ["H", "1a", 0.55, 0.5587, 0.5017], ["H", "1a", 0.5172, 0.6859, 0.1191], ["H", "1a", 0.5686, 0.7881, 0.4104], ["H", "1a", 0.6151, 0.4431, 0.8906], ["H", "1a", 0.5463, 0.1956, 0.4009], ["H", "1a", 0.595, 0.054, 0.4736], ["H", "1a", 0.5963, 0.7147, 0.8592], ["H", "1a", 0.6583, 0.9588, 0.1885], ["H", "1a", 0.5954, 0.0891, -0.0146], ["H", "1a", 0.6521, -0.0389, 0.8014], ["H", "1a", 0.7009, 0.2831, 0.2803], ["H", "1a", 0.8227, 0.5794, 0.3066], ["H", "1a", 0.8543, 0.3245, 0.7857], ["H", "1a", 0.8699, 0.7231, 0.542], ["H", "1a", 0.8477, 0.0172, 0.6103], ["H", "1a", 0.8798, 0.607, 0.8482], ["H", "1a", 0.874, 0.8127, 0.1145], ["H", "1a", 0.97, 0.5795, 0.1336], ["H", "1a", 0.9113, 0.8834, 0.8537], ["H", "1a", 0.9337, 0.4355, 0.4757], ["H", "1a", 0.9566, 0.3418, 0.1833], ["O", "1a", 0.4937, 0.5865, 0.1376], ["O", "1a", 0.5301, 0.8549, 0.0787], ["O", "1a", 0.8242, 0.5054, 0.7125], ["N", "1a", 0.8123, 0.168, 0.4147], ["N", "1a", 0.9267, 0.8553, 0.408], ["N", "1a", 0.8634, 0.0586, 0.0744], ["N", "1a", 0.9819, 0.7788, 0.0787]], "relaxed_in": "r²SCAN+rVV10", "before_relaxation": {"source": "a measured one from the Crystallography Open Database", "space_group": "P1", "cell": {"a": 7.823, "b": 9.059, "c": 9.204, "alpha": 119.29, "beta": 105.76, "gamma": 98.73}, "sites": [["C", "1a", 0, 0, 0], ["C", "1a", 0.0067, 0.683, 0.1513], ["C", "1a", 0.0375, 0.7993, 0.3493], ["C", "1a", 0.0905, 0.9095, 0.0846], ["C", "1a", 0.3546, 0.8285, 0.7627], ["C", "1a", 0.4296, 0.5159, 0.3087], ["C", "1a", 0.5037, 0.331, 0.6923], ["C", "1a", 0.5374, 0.6626, 0.2997], ["C", "1a", 0.5482, 0.8687, 0.8942], ["C", "1a", 0.6378, 0.1902, 0.4609], ["C", "1a", 0.6825, 0.3396, 0.6568], ["C", "1a", 0.6899, 0.0415, 0.951], ["C", "1a", 0.7446, 0.6834, 0.358], ["C", "1a", 0.856, 0.3107, 0.3665], ["C", "1a", 0.9081, 0.0065, 0.5372], ["C", "1a", 0.9556, 0.1651, 0.5207], ["C", "1a", 0.9633, 0.2577, 0.242], ["H", "1a", 0.0066, 0.2777, 0.6435], ["H", "1a", 0.0165, 0.0226, 0.6359], ["H", "1a", 0.0562, 0.1589, 0.474], ["H", "1a", 0.0789, 0.7387, 0.4105], ["H", "1a", 0.0917, 0.2699, 0.3119], ["H", "1a", 0.0995, 0.0971, 0.0186], ["H", "1a", 0.1264, 0.6644, 0.1442], ["H", "1a", 0.1388, 0.9155, 0.41], ["H", "1a", 0.1624, 0.9976, 0.2171], ["H", "1a", 0.1791, 0.8617, 0.0309], ["H", "1a", 0.2676, 0.7164, 0.7292], ["H", "1a", 0.2957, 0.5038, 0.2706], ["H", "1a", 0.3075, 0.9274, 0.8206], ["H", "1a", 0.3634, 0.8159, 0.6532], ["H", "1a", 0.4114, 0.3468, 0.6097], ["H", "1a", 0.4434, 0.4018, 0.2276], ["H", "1a", 0.4508, 0.2139, 0.6717], ["H", "1a", 0.4799, 0.5471, 0.4337], ["H", "1a", 0.5106, 0.6909, 0.1067], ["H", "1a", 0.5228, 0.7788, 0.3824], ["H", "1a", 0.5337, 0.4268, 0.8184], ["H", "1a", 0.5431, 0.2075, 0.3797], ["H", "1a", 0.5771, 0.0743, 0.4415], ["H", "1a", 0.5944, 0.7667, 0.8344], ["H", "1a", 0.6295, 0.9621, 0.1438], ["H", "1a", 0.644, 0.1431, 0.0072], ["H", "1a", 0.704, 0.0304, 0.8428], ["H", "1a", 0.7436, 0.3319, 0.3101], ["H", "1a", 0.7582, 0.5701, 0.2712], ["H", "1a", 0.7765, 0.3237, 0.7415], ["H", "1a", 0.7914, 0.7019, 0.479], ["H", "1a", 0.7985, 0.0047, 0.5712], ["H", "1a", 0.8209, 0.586, 0.794], ["H", "1a", 0.8576, 0.8021, 0.0808], ["H", "1a", 0.9117, 0.5638, 0.0933], ["H", "1a", 0.9288, 0.9113, 0.8675], ["H", "1a", 0.9383, 0.425, 0.4841], ["H", "1a", 0.9769, 0.3426, 0.2042], ["O", "1a", 0.454, 0.6124, 0.1172], ["O", "1a", 0.5318, 0.8835, 0.051], ["O", "1a", 0.7629, 0.5062, 0.6823], ["N", "1a", 0.7948, 0.1731, 0.4011], ["N", "1a", 0.8636, 0.8328, 0.3678], ["N", "1a", 0.8719, 0.076, 0.0809], ["N", "1a", 0.9423, 0.763, 0.0505]]}}, "values": {"formation_energy_eV_per_atom": -0.221, "energy_above_hull_meV_per_atom": 134, "cohesive_energy_eV_per_atom": 4.21, "band_gap_eV": 4.68, "gap_is_direct": false, "least_direct_gap_eV": 4.73, "density_g_per_cm3": 1.19, "volume_Å3_per_atom": 7.79, "magnetic_order": "none", "covalent_groups_of_non_metals_per_formula_unit": {"C17H38N4O3": 1}, "dimensions_of_bonding": 0, "is_polar": true, "nearest_neighbours_Å": {"H–O": 0.98, "H–N": 1.02, "C–H": 1.09, "C–N": 1.45}, "neighbours": {"C1, C2, C3, C4, C10, C12, C13, C14, C15, C16 and C17": "2 H at 1.09 to 1.11 Å (106 to 107° apart), 1 N at 1.45 to 1.47 Å and 1 C at 1.52 to 1.53 Å (N–C–C 108 to 118°)", "C5, C6 and C7": "3 H at 1.09 to 1.10 Å and 1 C at 1.51 to 1.52 Å", "C8, C9 and C11": "1 H at 1.10 Å, 1 O at 1.41 to 1.43 Å and 2 C at 1.51 to 1.53 Å", "H1, H2, H3, H4, H5, H6, H7, H8, H9, H10, H11, H12, H13, H14, H15, H16, H17, H18, H20, H21, H22, H23, H24, H26, H27, H28, H29, H30, H31, H32, H35, H36, H37 and H38": "1 C at 1.09 to 1.11 Å", "H19": "1 O at 0.98 Å, facing 1 O at 1.73 Å (O–H···O 174°)", "H25": "1 O at 1.00 Å, facing 1 N at 1.79 Å (O–H···N 156°)", "H33": "1 O at 1.00 Å, facing 1 N at 1.70 Å (O–H···N 178°)", "H34": "1 N at 1.02 Å, facing 1 N at 2.39 Å (N–H···N 110°)", "O1, O2 and O3": "1 H at 0.98 to 1.00 Å and 1 C at 1.41 to 1.43 Å", "N1, N2 and N3": "3 C at 1.45 to 1.47 Å", "N4": "1 H at 1.02 Å and 2 C at 1.46 Å (C–N–C 115°)"}, "lowest_mixture_of_other_formulas": [{"formula": "CH4", "space_group": "I-43m", "share_of_atoms": 0.403, "formation_energy_eV_per_atom": -0.258, "structure_is_from": "the Materials Project"}, {"formula": "NH3·H2O", "space_group": "Pbca", "share_of_atoms": 0.339, "formation_energy_eV_per_atom": -0.675}, {"formula": "C", "share_of_atoms": 0.194}, {"formula": "NH3", "space_group": "P2_13", "share_of_atoms": 0.065, "formation_energy_eV_per_atom": -0.365, "structure_is_from": "the Materials Project"}], "energy_above_that_mixture_meV_per_atom": 134}, "measured": ["The calculation began from the structure of COD 2211216 (Acta Crystallographica E, 2006, doi:10.1107/S1600536806043030)."], "notes_on_the_results": {"notes": ["DFT reaches this structure both by itself and after a learned potential has taken the relaxation's first steps. No distortion of lower symmetry was looked for, except any that an order of spins or orbitals brings, so the crystal may be unstable against one.", "The crystal's relaxation moved far from the starting structure.", "Its volume ends 6% smaller than in the measured structure from which it began. The calculation leaves out thermal and zero-point expansion.", "The strongest bonds, judged by their lengths, form separate C₁₇H₃₈O₃N₄ groups, and the shortest contact between those is H–N at 1.70 Å. Between atoms other than H it is O–N at 2.70 Å.", "No moments survive from a start with parallel spins.", "The band gap is indirect, from the zone-boundary point k = (0.5, 0, 0) to the zone-boundary point k = (0, 0.5, −0.5). The least direct gap lies at the zone-boundary point k = (0.5, 0, 0). Here k is in the reciprocal axes of the conventional cell."]}, "run_times": {"relaxation_and_ground_state": ["The learned potential PET-MAD, first guess at the structure, which DFT may not use (62 atoms): 73 s on 4 vCPUs (AMD EPYC).", "r²SCAN+rVV10 single point, 2 runs (62 atoms, 3×3×3 k-mesh, spin-polarised): 21 to 24 s each on 16 vCPUs (AMD EPYC).", "r²SCAN+rVV10 relaxation, 5 runs (62 atoms): from 11 s (18 k-points, 2 steps) to 74 s (3×3×3 k-mesh, 17 steps) on 16 vCPUs, summing to 3.0 min.", "r²SCAN+rVV10 single point with band energies, 3 runs (62 atoms, 3×3×3 k-mesh): from 17 s (bands at 15 k-points) to 40 s (bands at 93 k-points) on 16 vCPUs (AMD EPYC), summing to 85 s.", "Together these used 88 vCPU-minutes."]}}